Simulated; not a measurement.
{"formula": "CsH2PO4", "space_group": "P2_1/m", "property": "the elastic constants, and the bulk, shear and Young's moduli", "method": {"name": "small strains, starting from the crystal as relaxed in r²SCAN+D4", "program": "our DFT code", "run_in": "r²SCAN+D4", "as_run": ["Our DFT code strained the relaxed crystal, in r²SCAN+D4."], "by_quantity": ["bulk modulus: r²SCAN+D4, Hill's mean"], "in_general": "The cell is strained slightly along each independent direction, its atoms are relaxed, and the elastic constants are read from the stresses, in the ground state's own method and magnetic order. The moduli are Hill's means for a dense polycrystal at 0 K. They say how a perfect crystal gives at first, and nothing of when it yields or breaks. Our DFT code, VASP or ABINIT gives the forces and stresses, and our own scripts fit the constants to them. Outside our DFT code they also relax the atoms, and they correct VASP's stress for its cutoff.", "caveats": ["In the real crystal, the H of each of the shortest hydrogen bonds lies in one of two places at random. Here it lies midway between them."]}, "notes": ["Our DFT code strained the relaxed crystal, in r²SCAN+D4."], "caution": "Some of these results are doubtful; see the notes after them.", "values": {"bulk_modulus_in_GPa": 25, "shear_modulus_in_GPa": 11, "Young's_modulus_in_GPa": 29}, "structure": {"cell": {"a": 4.899, "b": 6.251, "c": 7.815, "beta": 107.99}, "sites": [["Cs", "2e", 0.4771, 0.25, 0.7355], ["H", "2a", 0, 0, 0], ["H", "2e", 0.674, 0.25, 0.3545], ["P", "2e", 0.0261, 0.25, 0.2348], ["O", "2e", 0.3462, 0.25, 0.3201], ["O", "2e", 0.8892, 0.25, 0.3932], ["O", "4f", 0.087, 0.5473, 0.8779]], "relaxed_in": "r²SCAN+D4", "starting_structure": "a calculated one from the Materials Project"}, "notes_on_the_results": {"notes": ["Elastic constants in GPa (atoms relaxed under strains of about 1%, x along a and y in the plane of a and b): C₁₁ = 85.8, C₁₂ = 14.6, C₁₃ = 10.4, C₂₂ = 37.8, C₂₃ = 15.9, C₃₃ = 40.4, C₄₄ = 10.3, C₅₅ = 5.4, C₆₆ = 10.1, C₁₅ = 4.4, C₂₅ = 0.1, C₃₅ = 4.7, C₄₆ = −2.3.", "A polycrystal, by Hill's mean: bulk modulus 25.4 GPa, shear modulus 11.2 GPa, Young's modulus 29.2 GPa, Poisson's ratio 0.31. The crystal is so anisotropic that the mean is only a rough guide, since Reuss's and Voigt's bounds put the shear modulus between 9.0 and 13.4 GPa.", "A scan of these strained cells with the program dftd4 found no sharp step in D4."]}, "run_times": {"this_calculation": ["Our DFT code, r²SCAN+D4 relaxation in a fixed cell for the elastic constants, 9 runs (16 atoms, 72 k-points): from 4 s (1 step) to 25 s (6 steps) on 16 vCPUs, summing to 2.0 min.", "dftd4, D4 dispersion coefficients under strain (16 atoms): 1 s on 4 vCPUs (Intel Xeon).", "Together these used 33 vCPU-minutes."]}}